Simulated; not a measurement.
{"fragment": "Mo(N(CH3)2)4", "formula": "MoC8H24N4", "covered_by": "Cl*, 10 in the cell, or 6.1 a nm²", "face": "tetragonal MoSi₂(112)", "about": "Part of a network of reactions for the thermal atomic layer deposition of MoSi2 on itself. The slab was cut from the crystal at rev-vdW-DF2's lattice (a = 3.215, c = 7.867 Å), and is 8.3 Å thick, with its lowest 57% of atoms held and Si outermost. In rev-vdW-DF2 it had the lowest surface energy of 19 endings of 9 low-index faces that aren't polar, each in its smallest cell, at chemical potentials midway between those of the film's equilibria with its two neighbouring solids. In rev-vdW-DF2's tests of this slab with Cl, CO and an adatom, a finer k-mesh than the energies' moved an energy of adsorption by up to 0.02 eV (1.8%), a wider cell (where the site was the same) by 0.03 eV (2.3%), and more held layers by 0.09 eV (7.4%), where the percentages are of those energies' mean size. Its outer atoms shift off their symmetric places, in patterns that lie within 0.02 eV a cell of one another. The film is taken to be this form of the crystal, though it may grow in another, or be amorphous.", "method": "Plane-wave PAW DFT in our DFT code. rev-vdW-DF2 made the structures and vibrations, from starts that learned potentials proposed, and r²SCAN+rVV10, optB88-vdW and RPBE are single points on those structures. optB88-vdW is close kin to rev-vdW-DF2, so their agreement shows little. RPBE has no dispersion, so it binds large fragments too weakly, to the slab and to each other. A star marks what is adsorbed. Energies are electronic, with no zero-point energy unless they say so. PET-MAD ran with D3 dispersion. The slab is Mo32Si80, with its lowest 64 atoms held, in a cell of 1.65 nm² by 30 Å, with a dipole correction. Its k-mesh is 2×2 shifted for structures and 2×2 shifted for energies, which are extrapolated from a Gaussian smearing of 0.2 eV. Each energy had a search for lower electronic states. rev-vdW-DF2's also tested for a magnet, and the other methods have spin only where it found one. In a bond or a structure the slab's atoms are marked (s) and the layer's (l), and z is from the slab's highest atom under the layer alone. Atoms count as bonded within 1.22 times the sum of their covalent radii plus 0.1 Å, and hollows of different stacking aren't told apart. Wavenumbers are with the slab held still, so by the reduced mass the stretch of a bond to one of its atoms is too low, by up to about half where that atom is much the lighter. The layer is held still too, so the stretch of a heavy atom's bond to one of its light atoms can be several times too low. The layer's copies are spectators, and whatever the equation names is added to them. Every structure has that same count, which stay whole on the slab but are arranged anew, and its energy is taken against the layer alone, as its own search arranged it, which needn't be the lowest way. What is added can squeeze the spectators into the rest of a small cell, which can cost more than on a wide face at this coverage. Only a metal atom that is added, bare or in a complex, may bond to spectators, and not if one of its ligands is their like. Any other bond to one counts as another species, and so as another step. Whether such a layer would form, or last at a process's temperature, isn't tested here.", "the_layer_alone_in_rev-vdW-DF2": {"copies_by_their_bonds": {"Cl to 1 Si": 8, "Cl to 1 Mo and 1 Si": 2}, "it_rebuilds_the_face": "It moves atoms of the slab by up to about 1.4 Å."}, "known_errors": ["Against 9 binding energies of H, O and small molecules on Ru, Rh and Ir, derived from measurements, the mean absolute error was 0.33 eV (29% of the mean size) in rev-vdW-DF2, 0.49 (43%) in r²SCAN+rVV10, 0.33 (29%) in optB88-vdW and 0.29 (25%) in RPBE. In rev-vdW-DF2, all of them were too strong. RPBE's error is mostly that of NH₃ and two alkanes, which it binds too weakly or not at all. In rev-vdW-DF2, 7 differences between them of over 0.2 eV (0.61 on average) were 25% off, and 100% had the right sign. So rev-vdW-DF2 missed our pass mark (0.2 eV and 25%, with differences under 50% off and 85% right in sign). Trends between faces are barely tested. No measured case had a halogen, a precursor or a large ligand, or was on Mo or a compound.", "In all 26 whole reactions that were checked against tabulated enthalpies (of metal halides, carbonyls and RuO₄), all four methods put the way from the gaseous precursor to the film too far uphill, by a mean 1.6 to 1.9 eV a molecule (47% to 57% of the mean size). Their spread doesn't show this error, and how it's shared among the steps is unknown.", "That check is of clean faces. Among spectators only two values were checked, water's binding among O on Ru and CO's barrier to burning among O on Rh (with 0.44 of a layer, against the measured 0.5), and the mean absolute error was 0.18 eV (20% of the mean size) in rev-vdW-DF2, 0.33 (37%) in r²SCAN+rVV10, 0.18 (21%) in optB88-vdW and 0.27 (30%) in RPBE. These are too few for a pass.", "A lower arrangement may exist. A fragment that is no step's reactant has seldom had such a start.", "Of 161 random states and tops on covered faces, a search twice as long from another seed found one lower by over 0.1 eV for 29 (18%), by 1.12 eV at most, and only a higher one for 25. It found one for 1 of the 2 that had none.", "In 14 random cases with no spin in the narrower cells, VASP's r²SCAN+rVV10 gave the saddles' heights over their two ends within 0.008 eV of this program's on average (1.0% of their mean size), and 0.04 eV at worst."], "search": "The learned potential PET-MAD relaxed 56 starts, and then 120 changes to the lowest. The starts brought the free molecule down onto the layer or into a hole in it, or took its poses from the clean face, so a lower form may lie behind a barrier. One more had DFT's state on the clean face, held while the spectators settled. Another learned potential relaxed the lowest again. DFT relaxed 8 of the proposed structures.", "reaction": "Mo(N(CH3)2)4(g) → Mo(N(CH3)2)4*", "its_energy_eV": {"covered": {"rev-vdW-DF2": -1.84, "r²SCAN+rVV10": -2.1, "optB88-vdW": -2.1, "RPBE": -0.49, "range": "1.61 eV, 99% of their mean size (0.26 eV without RPBE)", "signs": "agree"}, "clean": {"rev-vdW-DF2": -3.15, "r²SCAN+rVV10": -3.42, "optB88-vdW": -3.19, "RPBE": -0.29}}, "rise_from_the_clean_face_eV": {"rev-vdW-DF2": 1.31, "r²SCAN+rVV10": 1.32, "optB88-vdW": 1.09, "RPBE": -0.19, "range": "1.51 eV, 154% of their mean size (0.23 eV without RPBE)", "signs": "differ, but only by RPBE's"}, "in_rev-vdW-DF2": {"bonded": "it lies clear of the slab", "bonded_on_the_clean_face": "Mo to 1 Mo and 3 Si; N to 1 Si (×2)", "bonds_to_the_slab_Å": "none, and the nearest contact is 2.88 Å", "own_bonds_Å": {"Mo1–N6": 1.92, "C2–N6": 1.47, "N6–C7": 1.46, "Mo1–N15": 1.92, "C11–N15": 1.46, "N15–C16": 1.46, "Mo1–N24": 1.93, "C20–N24": 1.46, "N24–C25": 1.46, "Mo1–N33": 1.95, "C29–N33": 1.46, "N33–C34": 1.46}, "bader_charge_e": 0.77, "bader_charges_e": {"Mo1": 1.99, "C2": 0.31, "N6": -1.06, "C7": 0.3, "C11": 0.32, "N15": -1.06, "C16": 0.32, "C20": 0.32, "N24": -1.07, "C25": 0.32, "C29": 0.33, "N33": -1.06, "C34": 0.33}, "work_function_eV": {"the_layer_alone": 5.62, "with_it": 3.55}, "moment_of_the_cell_μB": 0.86, "wavenumbers_cm-1": "31 33 45 51 63 66 75 80 96 110 117 117 123 131 149 164 179 189 197 206 212 214 215 226 230 237 257 272 290 295 327 331 337 353 359 546 562 569 581 918 927 927 940 1017 1020 1026 1029 1042 1044 1049 1058 1086 1094 1101 1109 1116 1120 1131 1140 1229 1229 1232 1239 1378 1381 1384 1385 1401 1405 1406 1409 1410 1414 1419 1422 1426 1428 1432 1434 1435 1437 1439 1443 1446 1452 1452 1457 2877 2882 2895 2895 2896 2899 2903 2909 2917 2923 2947 2950 2953 2957 2967 2969 3002 3008 3008 3017 3018 3021 3042 3054", "to_the_nearest_spectators_Å": ["H9–Cl(l) 2.82", "H10–Cl(l) 2.83", "H4–Cl(l) 3.02"], "structure_Å": "Mo1 0.00 0.00 4.64; C2 -0.28 -2.84 3.94; H3 -0.81 -2.77 4.90; H4 0.47 -3.65 4.00; H5 -1.01 -3.13 3.16; N6 0.37 -1.58 3.61; C7 1.03 -1.61 2.30; H8 1.51 -0.66 2.08; H9 1.78 -2.42 2.29; H10 0.29 -1.82 1.51; C11 1.14 2.75 4.74; H12 1.79 3.07 5.57; H13 0.09 2.92 5.03; H14 1.36 3.37 3.86; N15 1.36 1.34 4.42; C16 2.74 1.04 4.07; H17 2.88 -0.03 3.88; H18 3.42 1.34 4.89; H19 3.03 1.60 3.17; C20 -2.93 -0.14 4.83; H21 -2.60 -0.98 5.47; H22 -3.63 0.48 5.42; H23 -3.48 -0.55 3.97; N24 -1.80 0.67 4.40; C25 -2.21 1.76 3.52; H26 -2.94 2.40 4.04; H27 -2.69 1.37 2.60; H28 -1.36 2.38 3.22; C29 1.06 -1.55 6.97; H30 1.50 -2.10 6.13; H31 0.61 -2.28 7.67; H32 1.87 -1.02 7.51; N33 0.04 -0.62 6.49; C34 -0.58 0.13 7.58; H35 -1.06 -0.56 8.29; H36 0.17 0.73 8.14; H37 -1.35 0.81 7.19; Cl(l) 4.42 -3.09 1.59; Cl(l) -2.51 -1.38 1.43; Cl(l) 0.77 -5.17 1.42"}, "notes": ["Mo(N(CH3)2)4* is bound differently on the clean face (Mo to 1 Mo and 3 Si; N to 1 Si (×2)), so the two faces' values are of unlike states."], "doubts": ["Some of these results are doubtful; see the notes after them."], "notes_on_the_results": {"doubts": ["Mo(N(CH3)2)4*, with the layer, moves an atom of the slab by about 1.35 Å, so it doesn't simply lie on the face as that was cut.", "Mo(N(CH3)2)4* has no bond to the surface, but a Bader charge of +0.77 e in rev-vdW-DF2. The energy of such a transfer of charge depends on the cell's area, and these functionals tend to overstate it.", "In rev-vdW-DF2 1 of 6 starts of Mo(N(CH3)2)4* on the clean face didn't stay as they were. The lowest of those became Mo(N(CH3)2)3* + N(CH3)2*, 0.16 eV below the given state, which may be short-lived."]}, "run_times": ["a search for a fragment's layers with the learned potential PET-MAD (136 atoms): 4,446 s on 16 vCPUs (AMD EPYC).", "anneals by molecular dynamics, and relaxations with a learned potential, and not DFT (122 atoms): 77 s on one shared H100.", "relaxations with a learned potential, and not DFT, 2 runs (122 to 159 atoms): 1 to 3 s each on one shared H100.", "rev-vdW-DF2 relaxation of a slab in our DFT code, 13 runs (122 to 159 atoms): 119 to 1,463 s each on 16 vCPUs (AMD EPYC, Intel Xeon).", "rev-vdW-DF2 single point on a slab in our DFT code, with a search for lower electronic states, 4 runs (122 to 159 atoms): 43 to 332 s each on 16 vCPUs (AMD EPYC).", "a search for a fragment's poses with the learned potential PET-MAD (149 atoms): 2,435 s on 16 vCPUs (AMD EPYC).", "a search for a fragment's poses among spectators with the learned potential PET-MAD, 2 runs (159 atoms): 1,096 to 3,022 s each on 16 vCPUs (AMD EPYC).", "a search for spectators' places around a held fragment with the learned potential PET-MAD (159 atoms): 459 s on 16 vCPUs (Intel Xeon).", "r²SCAN+rVV10 single point on a slab in our DFT code, with a search for lower electronic states, 2 runs (122 to 159 atoms): 165 to 491 s each on 16 vCPUs (AMD EPYC).", "optB88-vdW single point on a slab in our DFT code, with a search for lower electronic states, 2 runs (122 to 159 atoms): 45 to 280 s each on 16 vCPUs (AMD EPYC).", "RPBE single point on a slab in our DFT code, with a search for lower electronic states, 2 runs (122 to 159 atoms): 34 to 244 s each on 16 vCPUs (AMD EPYC).", "rev-vdW-DF2 force constants of an adsorbate by finite differences in our DFT code, 7 runs (159 atoms): 1,797 to 2,604 s each on 16 vCPUs (AMD EPYC).", "rev-vdW-DF2 relaxation with a molecule's height held in our DFT code, with the learned potential PET-MAD choosing the steps (159 atoms): 343 s on 16 vCPUs (AMD EPYC)."]}